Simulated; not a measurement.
{"formula": "Mg2MnAsO6", "space_group": "P1", "property": "band gap", "method": {"name": "HSE06, without phonons or spin–orbit coupling", "program": "dft", "known_error": "In our tests on 44 magnetic insulators of 3d metals, HSE06 missed the measured gap, mostly an edge of absorption, by 0.7 eV on average, and was usually too wide."}, "notes": ["Whether the gap is direct is judged in the zone of the magnetic cell, which is twice as large as the crystal's primitive cell and folds its bands.", "Excitations within a partly filled d shell can absorb light far below this gap.", "The remaining notes are on the crystal's structure and ground state.", "r²SCAN+U can choose the wrong magnetic order, or give one to a crystal that really has none."], "structure": {"cell": {"a": 4.936, "b": 5.054, "c": 5.236, "alpha": 62.54, "beta": 89.83, "gamma": 61.69}, "sites": [["Mg", "1a", 0, 0, 0], ["Mg", "1a", 0.4881, 0.0138, 0.4838], ["Mn", "1a", 0.2749, 0.4451, 0.8553], ["As", "1a", 0.7862, 0.4241, 0.3743], ["O", "1a", 0.0536, 0.2727, 0.1611], ["O", "1a", 0.1624, 0.2637, 0.6544], ["O", "1a", 0.424, 0.5209, 0.1594], ["O", "1a", 0.5695, 0.5253, 0.65], ["O", "1a", 0.697, 0.8619, 0.1847], ["O", "1a", 0.8845, 0.973, 0.6316]], "relaxed_in": "r²SCAN+U (U = 1.7 eV on Mn)", "starting_structure": "a calculated one from the Alexandria database"}, "values": {"band_gap_eV": 2.81, "gap_type": "direct", "least_direct_gap_eV": 2.81, "sizes_of_the_largest_moments_within_atomic_spheres_μB": {"Mn": 3.31}}, "ground_state": {"method": "r²SCAN+U", "program": "dft", "energy_above_hull_meV_per_atom": 92, "band_gap_eV": 1.45, "magnetic_order": "antiferromagnetic"}, "run_times": {"this_property": ["HSE06 single point with band energies (20 atoms, 40 k-points, bands at 6 k-points, spin-polarised): 62 s on 16 vCPUs (AMD EPYC)."]}}